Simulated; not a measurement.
{"material": "amorphous Hf₅₁La₄₉ oxynitride with 11% N", "family": "amorphous high-κ oxides", "design": {"base": "Hf", "second": "La", "second_percent": 49, "third": null, "third_percent": 0, "fourth": null, "fourth_percent": 0, "nitrogen": 11}, "nominal_atomic_percent": {"Hf": 19.15, "La": 18.4, "N": 6.87, "O": 55.59}, "method": "One cell of this glass, which learned potentials quenched from the melt and DFT then relaxed. One cell's values scatter about the glass's. Springs kept the hot anions from pairing. So fast a quench leaves more disorder than a real glass has, and the composition may really crystallise or unmix. VASP then calculated the cells in r²SCAN+rVV10 at one k-point, without spin. A cell counts as relaxed if no force is over 0.15 eV/Å. A learned potential proposes how the ions follow a strain or a field, and directions in which it slides are pinned. That can leave one cell's modulus a fifth too high. The moduli are Voigt's averages, an upper bound. Neighbours are counted within 1.32 times the cation's usual distance to its three nearest anions, and their means are over the cations. The mean bond length averages each kind of bond's median. The formation energy is from the elements' crystals and molecules, whose runs had their own cutoff and k-meshes, with no correction. The electrons' responses are plain r²SCAN's. The spectrum is of independent electrons on a finer mesh, with the empty bands raised by HSE06's shift. Tauc's line is fitted where α is 30,000 to 200,000 per cm, and no gap is given where it ends well below the cells' lowest transitions. The index is at 633 nm, from ε∞ in a finite field, with that spectrum's dispersion.", "check_against_measurements": {"summary": "Against measurements on dense films and bulk glasses of oxides and oxynitrides, this method's mean error, and its root-mean-square error in a change, were: density 1% low and 5% (45 cases); Young's modulus 18% low and 21% (29 cases); index 1% high and 3% (34 cases); dielectric constant κ 3% low and 37% (76 cases); Tauc gap 13% low and 23% (31 cases, and 1 with no value). Over amorphous materials of all sorts, they were 1% high and 2% for 50 bond lengths, and 1% high and 13% for 53 coordination numbers. No formation energy or thermal conductivity was compared.", "properties": {"density": {"bar": "met", "least_change_taken_as_resolved": "12%"}, "Young's modulus": {"bar": "missed, with an error in a change of 21% (23% among films), against a bar of 11% and 64% for predicting no change", "least_change_taken_as_resolved": "26%"}, "refractive index": {"bar": "missed, with an error in a change of 4.1% among films, against a bar of 3.5% and 19% for predicting no change", "least_change_taken_as_resolved": "7%"}, "dielectric constant κ": {"bar": "missed, with an error in a change of 37% (45% among films), against a bar of 15% and 90% for predicting no change", "least_change_taken_as_resolved": "57%"}, "Tauc gap": {"bar": "missed, with an error in a change of 23%, against a bar of 9% and 39% for predicting no change", "least_change_taken_as_resolved": "26%"}, "mean bond length": {"bar": "missed, with an error in a change of 2.7% among films, against a bar of 2% and 22% for predicting no change", "least_change_taken_as_resolved": "4%"}, "mean coordination number": {"bar": "missed, with an error in a change of 13% (15% among films), against a bar of 10% and 69% for predicting no change", "least_change_taken_as_resolved": "17%"}}}, "known_limit": "In the comparison with measurements, five of nine films with much La or Zr had a calculated κ of 1.6 to 1.8 times the measured one, though two of LaLuO₃ had a third too little. So a rise in κ that comes from adding either may not be real.", "atoms_in_the_cell": {"Hf": 20, "La": 19, "N": 7, "O": 58}, "density_g_per_cm3": 7.495, "youngs_modulus_gpa": 84.527, "mean_coordination": 6.103, "mean_bond_length_angstrom": 2.299, "formation_energy_ev_per_atom": -3.476, "static_dielectric_constant": 21.641, "refractive_index": 2.1, "tauc_gap_ev": 4.14, "bulk_modulus_gpa": 80.12, "shear_modulus_gpa": 31.917, "electronic_dielectric_constant": 4.247, "hse06_gap_between_levels_at_gamma_ev": 3.943, "failures": [], "structure_from_the_learned_potential": {"cubic_cell_side_angstrom": 11.751, "positions_angstrom": {"Hf": [[0.073, 4.652, 6.605], [9.452, 10.601, 8.448], [11.655, 7.967, 6.189], [5.416, 7.097, 8.688], [11.357, 1.64, 1.198], [9.099, 3.257, 6.541], [7.543, 0.961, 11.134], [6.561, 10.807, 7.703], [2.522, 10.164, 4.819], [9.602, 4.261, 3.549], [11.28, 10.862, 10.98], [11.268, 9.757, 3.123], [5.044, 0.13, 5.079], [0.726, 10.83, 7.925], [1.774, 6.769, 3.587], [1.327, 8.468, 0.269], [1.888, 11.354, 1.513], [8.721, 11.383, 1.897], [3.108, 4.949, 9.349], [7.576, 1.864, 4.14]], "La": [[3.42, 5.737, 6.273], [5.989, 3.071, 1.561], [8.028, 7.284, 2.077], [5.861, 2.944, 7.867], [2.817, 2.324, 11.547], [3.318, 9.522, 9.633], [10.494, 7.31, 9.685], [7.788, 5.041, 10.46], [2.591, 3.418, 3.485], [5.292, 8.21, 4.468], [11.612, 1.039, 4.623], [4.389, 6.329, 0.807], [8.179, 6.594, 6.556], [5.06, 10.423, 1.577], [8.55, 9.841, 5.191], [11.59, 5.121, 0.796], [7.364, 8.93, 10.521], [2.466, 1.99, 7.263], [10.61, 2.576, 9.734]], "N": [[0.895, 0.465, 11.732], [10.82, 3.116, 7.545], [4.394, 10.41, 3.805], [1.296, 10.79, 3.427], [11.027, 0.027, 9.127], [9.867, 4.843, 5.512], [0.099, 9.733, 1.077]], "O": [[3.14, 0.304, 5.539], [10.909, 9.366, 7.708], [3.633, 0.527, 1.229], [0.205, 8.091, 3.976], [7.794, 11.642, 3.689], [7.691, 3.726, 3.312], [5.42, 9.345, 8.626], [1.761, 4.593, 7.867], [9.667, 9.594, 10.279], [2.518, 11.364, 8.636], [10.671, 10.608, 4.863], [1.444, 9.446, 6.495], [3.334, 6.949, 8.576], [3.506, 5.632, 3.939], [6.172, 10.238, 5.79], [7.47, 7.543, 4.429], [1.173, 3.254, 5.447], [9.756, 5.809, 2.347], [5.168, 5.083, 9.16], [0.274, 6.977, 11.244], [3.392, 2.908, 9.343], [10.645, 3.206, 2.23], [6.459, 5.218, 0.76], [10.563, 0.215, 2.533], [5.084, 7.725, 10.716], [9.802, 7.936, 5.646], [7.408, 6.856, 9.001], [8.029, 9.177, 7.831], [2.974, 9.781, 0.367], [8.414, 11.582, 7.012], [8.323, 2.538, 10.22], [2.657, 5.092, 11.194], [10.081, 4.968, 10.446], [9.782, 0.435, 0.077], [1.125, 6.273, 5.586], [5.552, 1.637, 3.819], [7.854, 4.325, 7.722], [5.55, 6.872, 6.665], [4.16, 3.52, 6.479], [2.235, 7.337, 1.679], [9.199, 9.483, 2.597], [0.338, 3.063, 11.605], [11.208, 6.507, 7.575], [0.694, 0.542, 6.664], [7.76, 1.443, 1.494], [7.248, 2.298, 6.007], [0.925, 9.442, 10.103], [7.281, 10.714, 0.54], [1.054, 5.029, 2.864], [5.792, 1.8, 11.269], [5.353, 0.612, 7.219], [8.51, 7.237, 11.496], [1.248, 1.617, 2.407], [5.638, 8.105, 2.054], [2.962, 8.153, 4.657], [3.793, 3.659, 1.5], [9.537, 2.256, 4.665], [7.517, 11.359, 9.549]]}}, "structure_relaxed_by_dft": {"cubic_cell_side_angstrom": 11.703, "positions_angstrom": {"Hf": [[0.056, 4.604, 6.576], [9.415, 10.605, 8.405], [11.604, 7.934, 6.178], [5.402, 7.061, 8.641], [11.326, 1.635, 1.216], [9.038, 3.147, 6.464], [7.543, 0.956, 11.11], [6.525, 10.782, 7.661], [2.507, 10.164, 4.856], [9.576, 4.264, 3.495], [11.221, 10.842, 10.958], [11.221, 9.702, 3.131], [5.058, 0.199, 5.041], [0.757, 10.725, 7.964], [1.756, 6.718, 3.586], [1.324, 8.449, 0.248], [1.907, 11.302, 1.55], [8.697, 11.305, 1.909], [3.085, 4.929, 9.322], [7.546, 1.852, 3.976]], "La": [[3.393, 5.719, 6.25], [5.942, 3.079, 1.52], [7.985, 7.224, 2.055], [5.829, 2.919, 7.82], [2.794, 2.306, 11.505], [3.354, 9.505, 9.626], [10.418, 7.294, 9.633], [7.749, 5.032, 10.426], [2.664, 3.352, 3.543], [5.251, 8.169, 4.447], [11.586, 1.035, 4.645], [4.351, 6.331, 0.837], [8.155, 6.503, 6.507], [5.089, 10.462, 1.607], [8.5, 9.775, 5.177], [11.647, 5.119, 0.8], [7.32, 8.914, 10.469], [2.445, 1.956, 7.266], [10.57, 2.63, 9.692]], "N": [[0.918, 0.461, 0.015], [10.773, 3.002, 7.451], [4.35, 10.403, 3.806], [1.276, 10.759, 3.458], [11.001, 0.047, 9.1], [9.805, 4.771, 5.502], [0.107, 9.703, 1.082]], "O": [[3.145, 0.401, 5.467], [10.856, 9.319, 7.688], [3.632, 0.547, 1.217], [0.203, 8.046, 3.997], [7.65, 11.53, 3.641], [7.66, 3.771, 3.234], [5.422, 9.289, 8.578], [1.715, 4.542, 7.873], [9.612, 9.599, 10.245], [2.552, 11.351, 8.637], [10.622, 10.536, 4.879], [1.484, 9.355, 6.541], [3.322, 6.909, 8.539], [3.523, 5.652, 3.905], [6.128, 10.213, 5.765], [7.43, 7.491, 4.396], [1.176, 3.22, 5.429], [9.775, 5.832, 2.324], [5.157, 5.054, 9.14], [0.249, 6.982, 11.184], [3.396, 2.894, 9.315], [10.564, 3.219, 2.135], [6.421, 5.245, 0.765], [10.529, 0.19, 2.542], [5.067, 7.703, 10.667], [9.748, 7.883, 5.639], [7.4, 6.824, 8.922], [8.006, 9.179, 7.78], [3.0, 9.72, 0.401], [8.369, 11.592, 6.973], [8.293, 2.561, 10.224], [2.609, 5.106, 11.157], [10.05, 4.957, 10.375], [9.746, 0.472, 0.094], [1.115, 6.223, 5.579], [5.484, 1.669, 3.689], [7.815, 4.222, 7.672], [5.522, 6.822, 6.627], [4.123, 3.506, 6.412], [2.128, 7.247, 1.658], [9.158, 9.419, 2.601], [0.373, 3.046, 11.55], [11.13, 6.454, 7.54], [0.742, 0.436, 6.634], [7.738, 1.442, 1.573], [7.154, 2.245, 5.865], [0.939, 9.441, 10.044], [7.291, 10.683, 0.509], [1.046, 4.95, 2.927], [5.776, 1.757, 11.249], [5.299, 0.626, 7.197], [8.47, 7.214, 11.427], [1.252, 1.617, 2.445], [5.621, 8.098, 2.045], [2.928, 8.138, 4.649], [3.765, 3.685, 1.504], [9.479, 2.227, 4.552], [7.477, 11.357, 9.501]]}}, "run_times": ["melt and quench on the learned potential PET-MAD-S 1.6 (with VASP's single points, to correct its pressure), 6 runs (96 to 104 atoms): 6,743 to 10,147 s each on 4 vCPUs (AMD EPYC).", "r²SCAN+rVV10 relaxation in VASP, 6 runs (96 to 104 atoms): 514 to 7,851 s each on 16 vCPUs (AMD EPYC, Intel Xeon).", "r²SCAN response to a field in VASP, 4 runs (101 to 104 atoms): 3,325 to 5,388 s each on 16 vCPUs (AMD EPYC, Intel Xeon).", "r²SCAN+rVV10 force constants in VASP, 4 runs (101 to 104 atoms): 1,448 to 3,294 s each on 16 vCPUs (AMD EPYC).", "r²SCAN+rVV10 elastic constants in VASP, 6 runs (96 to 104 atoms): 1,584 to 5,161 s each on 16 vCPUs (AMD EPYC, Intel Xeon).", "HSE06 levels in VASP, 4 runs (101 to 104 atoms): 514 to 854 s each on 16 vCPUs (AMD EPYC).", "r²SCAN optical spectrum in VASP, 4 runs (101 to 104 atoms): 1,507 to 1,788 s each on 16 vCPUs (AMD EPYC)."]}